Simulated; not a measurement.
{"formula": "In3S4", "space_group": "Fd-3m", "property": "core-level binding energy in X-ray photoemission", "of": {"line": "S 2p3/2"}, "method": {"name": "HSE06 without the valence electrons' spin–orbit coupling, with a core electron lifted to the Fermi level on one atom in a supercell of 56 atoms, and the valence electrons relaxed (ΔSCF)", "program": "dft", "known_error": "In our tests without moments, this calculation in HSE06 missed 25 measured lines of B to Ti by 0.45 eV on average, mostly on the low side."}, "notes": ["The energies are the calculation's own, with no measured line to set their scale. In the supercell, the DFT code's search for a lower state of the electrons was off. Satellites, vibrations and surfaces are left out.", "The remaining notes are on the crystal's structure and ground state.", "A real form can lie above another if it is made at high pressure or temperature. DFT can also misrank two forms, as r²SCAN puts rutile above anatase, and hcp Co above bcc."], "caution": "The crystal's structure or ground state is in some doubt; see the notes after the results.", "values": {"binding_energy_from_the_fermi_level_eV": 162.0, "counted_from": "the Fermi level"}, "structure": {"origin_choice": 2, "cell": {"a": 11.052}, "sites": [["In", "8a", 0.125, 0.125, 0.125], ["In", "16d", 0.5, 0.5, 0.5], ["S", "32e", 0.2585, 0.2585, 0.2585]], "relaxed_in": "r²SCAN", "starting_structure": "a calculated one from the Materials Project"}, "ground_state": {"method": "r²SCAN", "program": "dft", "energy_above_hull_meV_per_atom": 74, "magnetic_order": "none"}, "notes_on_the_results": {"notes": ["The same calculation in plain r²SCAN gives 163.98 eV. Part of that difference is the core's own, and alike in all of the element's crystals.", "The remaining notes are on the crystal's structure and ground state.", "Another structure of this formula, one from Alexandria in space group R-3m, lies 17 meV per atom below the crystal."]}, "run_times": {"this_property": ["HSE06 single point (14 atoms, 108 k-points): 56 s on 16 vCPUs (AMD EPYC).", "HSE06 ΔSCF core-level binding energy from a ground state and a spin-polarised core-hole run (56 atoms, 3×3×3 k-mesh): 53 min on 32 vCPUs (Intel Xeon).", "r²SCAN single point (14 atoms, 108 k-points): 9 s on 4 vCPUs (AMD EPYC).", "r²SCAN ΔSCF core-level binding energy from a ground state and a spin-polarised core-hole run (56 atoms, 3×3×3 k-mesh): 2.4 min on 16 vCPUs (AMD EPYC).", "Together these used 29 vCPU-hours."]}}